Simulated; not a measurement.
{"formula": "C18H14O", "space_group": "P2_1", "property": "effective masses", "method": {"name": "r²SCAN+rVV10 without spin–orbit coupling or phonons, as the bare bands' conductivity masses, averaged over each edge's carriers at 300 K", "program": "The DFT code and BoltzTraP2 26.3.1", "known_error": "We have no test on crystals of molecules or on bands as narrow as its electrons', whose masses depend strongly on the functional, and whose real carriers often hop as small polarons."}, "notes": ["A carrier's mass is the harmonic mean over directions.", "The distance to the next band is the least at one k-point, among the states within 0.1 eV of the edge.", "Values are capped at 50 mₑ. A heavier mass is only rough, and the interpolation's noise can make it far too light.", "Coordinates of k are in the reciprocal axes of the conventional cell.", "The remaining notes are on the crystal's structure and ground state.", "In a crystal of molecules, the gap in r²SCAN+rVV10 was typically 35 to 45% narrower than by G₀W₀ in our tests."], "values": {"electron_mass_mₑ": 4.9, "electron_masses_by_direction_mₑ": {"along b": 3.0, "at 9° from a": 4.1, "at 9° from the normal to the ab plane": 29}, "electron_density_of_states_mass_mₑ": 4.6, "effective_density_of_conduction_states_at_300_K_per_cm3": 2.5e+20, "conduction_bottom_at": "Γ", "distance_to_the_next_conduction_band_eV": 0.0, "hole_mass_mₑ": 1.4, "hole_masses_by_direction_mₑ": {"along b": 0.72, "along a": 1.3, "normal to the ab plane": "over 50"}, "hole_density_of_states_mass_mₑ": 3.4, "effective_density_of_valence_states_at_300_K_per_cm3": 1.6e+20, "valence_top_at": "zone-boundary point k = (0.5, 0.5, 0)", "distance_to_the_next_valence_band_eV": 0.0}, "structure": {"cell": {"a": 10.306, "b": 4.701, "c": 13.619, "beta": 98.23}, "sites": [["C", "2a", 0.0074, 0.0098, 0.218], ["C", "2a", 0.028, 0.4492, 0.6878], ["C", "2a", 0.0394, 0.0821, 0.3966], ["C", "2a", 0.0657, 0.3602, 0.8712], ["C", "2a", 0.107, 0.2041, 0.2104], ["C", "2a", 0.1303, 0.255, 0.6787], ["C", "2a", 0.1383, 0.2758, 0.3876], ["C", "2a", 0.1714, 0.3393, 0.2946], ["C", "2a", 0.2024, 0.4966, 0.9006], ["C", "2a", 0.2199, 0.0905, 0.6738], ["C", "2a", 0.2939, 0.3085, 0.9596], ["C", "2a", 0.3213, 0.8948, 0.664], ["C", "2a", 0.3244, 0.7581, 0.5728], ["C", "2a", 0.3696, 0.1417, 0.004], ["C", "2a", 0.419, 0.8324, 0.7441], ["C", "2a", 0.4215, 0.5608, 0.5624], ["C", "2a", 0.4823, 0, 0.3581], ["C", "2a", 0.4836, 0.1367, 0.2675], ["H", "2a", 0.0025, 0.0396, 0.0147], ["H", "2a", 0.0132, 0.0321, 0.469], ["H", "2a", 0.0797, 0.1386, 0.8503], ["H", "2a", 0.1359, 0.2482, 0.1384], ["H", "2a", 0.1895, 0.375, 0.4539], ["H", "2a", 0.1909, 0.6958, 0.9402], ["H", "2a", 0.2483, 0.4918, 0.2871], ["H", "2a", 0.2428, 0.5525, 0.8331], ["H", "2a", 0.2497, 0.8097, 0.511], ["H", "2a", 0.4178, 0.9403, 0.8144], ["H", "2a", 0.4057, 0.8478, 0.3667], ["H", "2a", 0.423, 0.4542, 0.492], ["H", "2a", 0.4072, 0.0928, 0.2061], ["H", "2a", 0.439, -0.0058, 0.0404], ["O", "2a", 0.0051, 0.8509, 0.047]], "relaxed_in": "r²SCAN+rVV10", "starting_structure": "a measured one from the Crystallography Open Database"}, "ground_state": {"method": "r²SCAN+rVV10", "program": "dft", "energy_above_hull_meV_per_atom": 279, "magnetic_order": "none"}, "notes_on_the_results": {"notes": ["Holes, whose edge lies at the zone-boundary point k = (0.5, 0.5, 0): 0.72 mₑ along b, 1.30 along a and over 540 normal to the ab plane, with a harmonic mean of 1.39. Their density-of-states mass, with all bands and valleys, is 3.40 mₑ. Two bands meet at the edge, to within 5 meV."]}, "run_times": {"this_property": ["r²SCAN+rVV10 single point with band energies, 7 runs (66 atoms, 16 k-points): from 14 s (bands at 1 k-point) to 3.8 min (bands at 320 k-points) on 16 vCPUs, summing to 10 min.", "BoltzTraP2, band interpolation and Boltzmann transport (66 atoms, 4 bands, 648 irreducible k-points): 14 s on 4 vCPUs (AMD EPYC).", "Together these used 2.8 vCPU-hours."]}}